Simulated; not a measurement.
{"property": "binding energies and charge levels of a defect pair", "host": "zinc-blende CdTe", "formula": "CdTe", "space_group": "F-43m", "defect": "Ag on a site of Cd next to P on a site of Te", "symbol": "Ag_Cd–P_Te", "method": "The defects' values and the gaps are calculated by DFT, and not measured. The main ones are the hybrid HSE06's, with r²SCAN's beside them where those were obtained. The program is the DFT code (and for some runs version 0.2.0), a plane-wave PAW code, at 420 eV, with one mean-value k-point in each supercell. In every functional the cell is held at r²SCAN's lattice, and the host's sites and the distances between them are r²SCAN's. At each charge r²SCAN relaxed many starts in the small cell (sites, bonds made or broken, spins and random moves), and the best of those in the main cell. HSE06 then relaxed the best few at the charges that might be stable, with further starts where a carrier might settle on one atom. Charged cells have Kumagai and Oba's correction (Phys. Rev. B 89, 195205), by our own code, with the static permittivity. Band edges are the perfect crystal's in the same functional, a hybrid's from a coarse mesh plus r²SCAN's change to a fine one, and they aren't shifted to the measured gap. As a check of the size, r²SCAN's lowest structures were relaxed again in the large cell. There is no spin–orbit coupling, dispersion term or vibrational energy. Each run's spin is collinear and fixed. Open shells with no net spin were tried only on dangling bonds in a covalent crystal, or where some moments had turned over by themselves. Holes on separate anions were mostly tried only with parallel spins, so their net spin is undecided.", "known_error": "Against 60 measured levels of pairs, most of them in Si and none a deep one in an oxide, this method's HSE06 missed by 0.09 eV on average and by at most 0.42, so close levels or spins may be in the wrong order, and 14 of the 60 came out metastable or at or beyond a band's edge. Against 18 measured binding energies HSE06 missed by 0.21 eV on average and by at most 0.74, nearly always binding too strongly. Other functionals' values weren't checked against measurements. Levels in wide-gap oxides and nitrides are probably less sure, since they move with the share of exact exchange. The large cell moved about 95% of r²SCAN's levels and bindings by 0.09 eV or less, though it tends to move a layered host's further. Searching 61 defects again, with three times the random moves, found a lower state in HSE06 for 5 of them, by 0.2 to 0.5 eV, and at 7 of 183 stable charges.", "definitions": "The two parts are nearest neighbours of their kinds of site, and an interstitial lies beside its partner or on an atom beside it. A binding energy is the separate parts' energy less the pair's, so it's positive where they attract. At a fixed charge the parts share it in the cheapest way that their counted states allow, which may leave a hole (h⁺) or an electron (e⁻) to the crystal. At a given Fermi level each has its own stable charge, and electrons come and go at that level. A neutral defect is the lowest of its neutral state and its charged ones with their carriers given to the crystal, at the band's edge or self-trapped. Each charge has the lowest sites, shape and spin that were found for it, so a level may join states on unlike sites. Levels are thermodynamic. Stable charges, structures and unlabelled values are HSE06's. A level at or just beyond an edge is of a localised state, and may lie inside the real gap, above all where HSE06's is too narrow. Another functional's values are for the same charges, from its own valence band, and may lie outside its own gap. They're left out where no such state was obtained in it, or its lowest isn't counted. A state isn't counted if a carrier has over 30% of its weight spread on the far half of the atoms, so shallow, hydrogen-like levels are missing, and such a donor or acceptor shows as charged across the gap. Nor is one in which the host breaks down at an extreme charge, by joining its anions with more holes than the parts bring or by further atoms leaving their sites, though most that have a milder charge's shape do count, as do most pairs with v_O at +2. Such states weren't searched in full. A state's energy is its cell's less the perfect cell's, with its electrons exchanged at the valence band's top and no reservoir for its atoms. Its nearest atoms are in Å from its middle. An atom's moment is the spin in its share of the cell, which can be a neighbour's dangling bond's. A small v is a vacancy.", "notes_with_values_in_HSE06_unless_they_name_another_method": ["Some of these results are doubtful; see the notes after them."], "band_gap_eV": {"HSE06": 1.51, "r2SCAN": 1.17}, "binding_energies": {"at_fixed_charge": [{"reaction": "Ag_Cd(0) + P_Te(+1) + h⁺ → Ag_Cd–P_Te(+2)", "binding_eV": {"HSE06": 0.8}}, {"reaction": "Ag_Cd(-1) + P_Te(+1) → Ag_Cd–P_Te(0)", "binding_eV": {"HSE06": 0.57}}, {"reaction": "Ag_Cd(0) + P_Te(-1) → Ag_Cd–P_Te(-1)", "binding_eV": {"HSE06": 0.13}}, {"reaction": "Ag_Cd(-1) + P_Te(-1) → Ag_Cd–P_Te(-2)", "binding_eV": {"HSE06": -0.54, "r2SCAN": -0.5, "r2SCAN_in_the_large_cell": -0.5}}], "by_fermi_level_in_HSE06": [{"fermi_level": "the valence band's top", "reaction": "Ag_Cd(0) + P_Te(+1) → Ag_Cd–P_Te(+2) + e⁻", "binding_eV": {"HSE06": 0.8}}, {"fermi_level": "mid-gap", "reaction": "Ag_Cd(-1) + P_Te(-1) → Ag_Cd–P_Te(-1) + e⁻", "binding_eV": {"HSE06": -0.46}}, {"fermi_level": "the conduction band's bottom", "reaction": "Ag_Cd(-1) + P_Te(-1) → Ag_Cd–P_Te(-2)", "binding_eV": {"HSE06": -0.54}}], "between_neutral_defects_in_HSE06": {"binding_eV": {"HSE06": 0.68}, "with_their_carriers_in_the_crystal": ["P_Te(-1)"]}, "further_apart_in_r2SCAN": {"charge": -2, "about": "Some pairings beyond nearest neighbours, on the nearest pair's kinds of site, each relaxed once at its spin, with no search. A negative energy means that it's bound more strongly.", "pairings": [{"sites_apart_Å": 5.44, "energy_above_the_nearest_pair_eV": {"r2SCAN": -0.25}}]}}, "stable_charges_in_HSE06": [2, 0, -1, -2], "charge_transition_levels": [{"transition": "(+2/0)", "above_valence_band_eV": {"HSE06": 0.19, "r2SCAN": -0.15, "r2SCAN_in_the_large_cell": -0.15}, "below_conduction_band_in_HSE06_eV": 1.32}, {"transition": "(0/-1)", "above_valence_band_eV": {"HSE06": 0.54, "r2SCAN": 0.13, "r2SCAN_in_the_large_cell": 0.13}, "below_conduction_band_in_HSE06_eV": 0.97}, {"transition": "(-1/-2)", "above_valence_band_eV": {"HSE06": 0.84, "r2SCAN": 0.65, "r2SCAN_in_the_large_cell": 0.65}, "below_conduction_band_in_HSE06_eV": 0.68}], "levels_of_metastable_charges_between": [{"transition": "(+2/+1)", "above_valence_band_eV": {"HSE06": 0.25, "r2SCAN": -0.11}, "below_conduction_band_in_HSE06_eV": 1.26}, {"transition": "(+1/0)", "above_valence_band_eV": {"HSE06": 0.13, "r2SCAN": -0.2}, "below_conduction_band_in_HSE06_eV": 1.38}], "parts_alone": {"Ag_Cd": {"stable_charges_in_HSE06": [0, -1], "charge_transition_levels": [{"transition": "(0/-1)", "above_valence_band_eV": {"HSE06": 0.16}, "below_conduction_band_in_HSE06_eV": 1.35}]}, "P_Te": {"stable_charges_in_HSE06": [1, -1], "charge_transition_levels": [{"transition": "(+1/-1)", "above_valence_band_eV": {"HSE06": 0.13}, "below_conduction_band_in_HSE06_eV": 1.38}]}}, "states": [{"method": "HSE06", "charge": 4, "stable_for_fermi_levels_eV": null, "net_spin_μB": 0, "structure": "One Ag lies 0.68 Å from a 4-fold site of Cd, with 3 Te at 2.70 to 2.79 Å. One P lies between the sites, with 3 Te at 2.50 to 2.52 Å. A 4-fold site of Te is empty, 3.51 Å from the Ag and 2.50 Å from the P. Those two atoms are 3.59 Å apart. Of the host's other atoms, these have drawn apart: Cd–Te from 2.84 to 4.05 Å, Cd–Te from 2.84 to 4.04 Å and Cd–Te from 2.84 to 3.99 Å.", "energy_eV": {"HSE06": 6896.02}, "of_which_Kumagai_Oba_correction_eV": 1.262}, {"method": "HSE06", "charge": 3, "stable_for_fermi_levels_eV": null, "net_spin_μB": 1, "structure": "One Ag lies 0.67 Å from a 4-fold site of Cd, with 1 P at 2.42 Å and 3 Te at 2.60 to 2.99 Å. One P lies between the sites, with 1 Ag at 2.42 Å and 2 Te at 2.53 Å. A 4-fold site of Te is empty, 3.27 Å from the Ag and 3.02 Å from the P. Those two atoms are 2.42 Å apart. Its largest moments, in μB, are 0.44 on P, 0.14 on Te, 0.14 on Te and 0.10 on Ag.", "energy_eV": {"HSE06": 6895.809}, "of_which_Kumagai_Oba_correction_eV": 0.72}, {"method": "HSE06", "charge": 2, "stable_for_fermi_levels_eV": [0.0, 0.19], "net_spin_μB": 0, "structure": "One Ag lies between the sites, with 1 P at 2.35 Å and 1 Te at 2.58 Å. One P lies between the sites, with 1 Ag at 2.35 Å and 2 Te at 2.56 Å. A 4-fold site of Te is empty, 2.95 Å from the Ag and 2.65 Å from the P. A 4-fold site of Cd is empty, 1.00 Å from the Ag and 1.40 Å from the P. The two empty sites are 2.84 Å apart. Those two atoms are 2.35 Å apart.", "energy_eV": {"HSE06": 6895.492}, "of_which_Kumagai_Oba_correction_eV": 0.294, "nearest_atoms": ["Ag 0.90 0.42 0.90", "P -0.31 -1.19 -0.31", "Te -1.06 -2.22 1.91", "Te 1.91 -2.22 -1.06", "Te 2.51 1.63 2.51", "Cd -3.06 -0.90 -3.06", "Cd 0.91 3.27 -3.12", "Cd -3.12 3.27 0.91", "Cd 0.49 -3.93 -2.85", "Cd -2.85 -3.93 0.49"], "next_state_found": {"method": "HSE06", "higher_by_eV": {"HSE06": 0.6}, "net_spin_μB": 0, "structure": "One Te lies between the sites, with 1 P at 2.38 Å, 1 Ag at 2.81 Å and 2 Cd at 3.06 to 3.07 Å. One Ag lies on a 4-fold site of Cd, with 1 P at 2.60 Å and 3 Te at 2.74 to 2.81 Å. One P lies between the sites, with 1 Te at 2.38 Å, 1 Ag at 2.60 Å and 2 Cd at 2.68 to 2.69 Å. A 4-fold site of Te is empty, 3.59 Å from the Te, 2.79 Å from the Ag and 1.30 Å from the P. A 4-fold site of Te is empty, 1.30 Å from the Te, 3.06 Å from the Ag and 3.54 Å from the P. The two empty sites are 4.64 Å apart."}}, {"method": "HSE06", "charge": 1, "stable_for_fermi_levels_eV": null, "net_spin_μB": 1, "structure": "One Te lies between the sites, with 1 P at 2.45 Å, 1 Ag at 2.86 Å and 2 Cd at 2.96 Å. One Ag lies 0.34 Å from a 4-fold site of Cd, with 1 P at 2.61 Å and 3 Te at 2.74 to 2.86 Å. One P lies between the sites, with 1 Te at 2.45 Å, 1 Ag at 2.61 Å and 2 Cd at 2.62 Å. A 4-fold site of Te is empty, 3.61 Å from the Te, 2.81 Å from the Ag and 1.23 Å from the P. A 4-fold site of Te is empty, 1.21 Å from the Te, 3.18 Å from the Ag and 3.57 Å from the P. The two empty sites are 4.64 Å apart. Its largest moments, in μB, are 0.45 on P, 0.22 on Te and 0.12 on Ag.", "energy_eV": {"HSE06": 6895.744}, "of_which_Kumagai_Oba_correction_eV": 0.053}, {"method": "HSE06", "charge": 0, "stable_for_fermi_levels_eV": [0.19, 0.54], "net_spin_μB": 0, "structure": "One P lies between the sites, with 3 Cd at 2.52 to 2.59 Å and 1 Te at 2.56 Å. One Ag lies 0.58 Å from a 4-fold site of Cd, with 3 Te at 2.72 to 2.73 Å. One Te lies between the sites, with 1 P at 2.56 Å and 3 Cd at 2.88 to 3.10 Å. A 4-fold site of Te is empty, 1.16 Å from the P, 3.42 Å from the Ag and 3.67 Å from the Te. A 4-fold site of Te is empty, 3.56 Å from the P and 1.05 Å from the Te. The two empty sites are 4.64 Å apart.", "energy_eV": {"HSE06": 6895.875}, "of_which_Kumagai_Oba_correction_eV": 0, "nearest_atoms": ["P -0.16 -0.63 0.16", "Ag -2.89 1.75 2.89", "Te 1.65 -0.62 -1.65", "Cd 0.29 1.81 -0.29", "Cd 0.76 -1.83 2.27", "Cd -2.27 -1.83 -0.76", "Te -0.89 3.04 4.21", "Te -4.21 3.04 0.89", "Te -4.19 -0.26 4.19", "Cd 3.88 -2.06 -0.55", "Cd 0.55 -2.06 -3.88", "Cd 4.31 1.77 -4.31"], "next_state_found": {"method": "HSE06", "higher_by_eV": {"HSE06": 0.29}, "net_spin_μB": 0, "structure": "One Te lies between the sites, with 1 P at 2.56 Å, 2 Cd at 2.85 Å and 1 Ag at 3.13 Å. One Ag lies 0.86 Å from a 4-fold site of Cd, with 1 P at 2.47 Å and 3 Te at 2.75 to 3.13 Å. One P lies between the sites, with 1 Ag at 2.47 Å, 2 Cd at 2.55 Å and 1 Te at 2.56 Å. A 4-fold site of Te is empty, 3.61 Å from the Te, 2.62 Å from the Ag and 1.08 Å from the P. A 4-fold site of Te is empty, 1.09 Å from the Te, 3.70 Å from the Ag and 3.62 Å from the P. The two empty sites are 4.64 Å apart."}}, {"method": "HSE06", "charge": -1, "stable_for_fermi_levels_eV": [0.54, 0.84], "net_spin_μB": 1, "structure": "One P lies on a 4-fold site of Te, with 3 Cd at 2.54 Å and 1 Ag at 2.60 Å. One Ag lies on a 4-fold site of Cd, with 1 P at 2.60 Å and 3 Te at 2.83 Å. Those two atoms are 2.60 Å apart. Its largest moments, in μB, are 0.53 on P and 0.15 on Ag.", "energy_eV": {"HSE06": 6896.419}, "of_which_Kumagai_Oba_correction_eV": 0.13, "nearest_atoms": ["P -0.75 -0.75 0.75", "Ag 0.75 0.75 -0.75", "Cd 0.80 -2.17 2.17", "Cd -2.16 -2.17 -0.81", "Cd -2.16 0.81 2.17", "Te -0.73 2.46 -2.46", "Te 2.45 -0.74 -2.45", "Te 2.45 2.45 0.74"]}, {"method": "HSE06", "charge": -2, "stable_for_fermi_levels_eV": [0.84, 1.51], "net_spin_μB": 0, "structure": "One P lies on a 4-fold site of Te, with 1 Ag at 2.46 Å and 3 Cd at 2.48 Å. One Ag lies 0.33 Å from a 4-fold site of Cd, with 1 P at 2.46 Å and 3 Te at 2.86 Å. Those two atoms are 2.46 Å apart.", "energy_eV": {"HSE06": 6897.255}, "of_which_Kumagai_Oba_correction_eV": 0.446, "nearest_atoms": ["P -0.71 0.71 -0.71", "Ag 0.71 -0.71 0.71", "Cd -2.17 -0.67 -2.17", "Cd 0.66 2.16 -2.17", "Cd -2.17 2.17 0.66", "Te 2.48 0.68 2.48", "Te -0.68 -2.48 2.47", "Te 2.48 -2.48 -0.68"]}], "search": {"charges_tried": [-4, -3, -2, -1, 0, 1, 2, 3, 4, 5, 6], "r2SCAN_relaxations_in_the_small_cell": 608, "r2SCAN_relaxations_in_the_main_cell": 68, "HSE06_relaxations": 27}, "host_crystal": {"lattice": "relaxed in r²SCAN", "primitive_cell_Å": ["3.2787 -3.2787 0.0000", "-3.2787 0.0000 -3.2787", "3.2787 3.2787 0.0000"], "atoms_Å": ["Cd 0.0000 0.0000 0.0000", "Te 1.6394 -1.6394 -1.6393"], "static_permittivity_in_r2SCAN_xx_yy_zz": [10.7, 10.7, 10.7], "supercells": {"small": {"atoms": 64, "nearest_image_Å": 13.1}, "main": {"atoms": 216, "nearest_image_Å": 19.7, "matrix": [[-3, -6, -3], [-3, 0, 3], [-3, 0, -3]], "k_point": [0.23, -0.23, -0.25]}, "large": {"atoms": 304, "nearest_image_Å": 24.1}}}, "notes_on_the_results": {"notes_with_values_in_HSE06_unless_they_name_another_method": ["Ag_Cd–P_Te(0) has more of the host's atoms off their sites than at -2, so its further carriers may be held by the rearranged host as much as by the defect.", "For Ag_Cd–P_Te(+1), 2 of 5 relaxations in HSE06 gave no result, so a lower state may be missing.", "P_Te(+1) has more of the host's atoms off their sites than at -1, so its further carriers may be held by the rearranged host as much as by the defect.", "For P_Te(0), 4 of 4 relaxations in HSE06 gave no result, so a lower state may be missing."]}, "run_times": ["search of many r²SCAN relaxations, four at a time, in the small cell, 15 runs (64 atoms): 1,295 to 7,584 s each on 16 vCPUs (AMD EPYC).", "r²SCAN relaxation, in the main cell, 70 runs: 7 to 63 s each on one H100.", "HSE06 band edges, in the primitive cell (2 atoms): 16 s on 32 vCPUs (AMD EPYC).", "r²SCAN band edges, in the primitive cell, 2 runs (2 atoms): 8 to 29 s each on 32 vCPUs (AMD EPYC).", "HSE06 relaxation, in the main cell, 26 runs: 29 to 185 s each on one H100.", "HSE06 relaxation, in the main cell, which ended unfinished, 2 runs: 267 to 289 s each on 16 vCPUs (AMD EPYC).", "HSE06 run in the DFT code that was repeated with more memory, which ended unfinished, 2 runs: 1,435 to 1,653 s each on 60 vCPUs (Intel Xeon).", "r²SCAN relaxation, in the large cell, 5 runs: 12 to 36 s each on one H100."]}